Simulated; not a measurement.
{"material": "amorphous SiO₂/largely crystalline HfO₂ with an oxide layer of 75% Li and 25% Th", "family": "dipole layers between amorphous silica and largely crystalline hafnia", "design": {"dopant": "Th", "codopant": "Li", "share": 75}, "added_cations_1e14_per_cm2": {"Li": 5.44, "Th": 1.81}, "method": "Learned potentials made this structure. NEP89 quenched the two films, and PET-MAD relaxed them, and then, with every mass set to 25 u, melted the middle of the stack at 5000 K, held it at 3200 K for 4.5 ps, cooled it to 1400 K in 9 ps and then to 100 K, and relaxed it. r²SCAN at 500 eV (PAW, Γ point, dipole correction) then relaxed it for up to 12 steps, towards 0.12 eV/Å. Atoms tagged 0 stayed where the potentials put them, and those tagged 2 moved as one body. The undoped stacks' and crystalline oxides' values were calculated beforehand in the DFT code, with the same PAW files. A threshold shift is the vacuum step of a blank, which is the same stack with a layer of HfO₂, less this stack's.", "check_against_measurements": "This method missed its check: for six elements, differences between mean shifts were 0.32 V off, where 0.25 was allowed and predicting no change gives 0.44. That supports a large change's direction, and not its size. The other quantities are unchecked. No measured shift was compared for Li. No measured shift was compared for Th.", "limits": "There is no silicon channel, gate metal or fixed charge, and the layer was put at the interface by hand. The potentials have no explicit long-range electrostatics. PET-MAD's energies favour large dipoles more than r²SCAN's do, so it probably exaggerates differences between layers. The slab's free faces can set its gap. The melt's height is fixed by an assumed volume for each oxide, which the added thickness mostly repeats.", "note": "This is one small glass. Its step scatters from glass to glass by 0.6 to 1.2 V, depending on the layer, so only the mean of many is a prediction. A state's shares are as the DFT code divides it among the atoms, and another division would give other shares.", "zero_of_the_shifts": "The blank only adds HfO₂ to HfO₂, which should shift nothing, yet its vacuum step lies 0.26 ± 0.05 V from that of the stack with no layer, for an unknown cause. So the zero of these shifts is unsure by about that much, and those from the blank were mostly more negative than the measured ones.", "threshold_shift_of_all_cells_V": {"mean": -0.895, "standard_error": 0.072, "cells": 128, "mean_from_the_stack_with_no_layer": -0.631}, "r2SCAN": {"vacuum_step_hafnia_less_silica_eV": 0.158, "slab_gap_eV": 2.825, "highest_filled_state_shares": {"O": 0.95, "Si": 0.0, "Hf": 0.04, "Li": 0.0, "Th": 0.0}, "lowest_empty_state_shares": {"O": 0.5, "Si": 0.49, "Hf": 0.0, "Li": 0.01, "Th": 0.0}, "threshold_shift_V": -1.678, "largest_force_left_eV_per_angstrom": 0.098, "dopants": {"Li": {"effective_coordination_number": 2.73, "oxygen_bond_angstrom": 1.958, "share_of_its_oxygens_on_Si": 0.5, "share_of_its_oxygens_on_Hf": 0.78}, "Th": {"effective_coordination_number": 6.7, "oxygen_bond_angstrom": 2.416, "share_of_its_oxygens_on_Si": 0.15, "share_of_its_oxygens_on_Hf": 0.92}}, "Si_O_Si_bridges": 40, "oxygens_on_one_Si": 15, "O_O_bonds": 0}, "structure_from_the_learned_potentials": {"cell_angstrom": [10.5, 10.5, 28.0], "elements": "O Si O Si O O O Si O O Si Si O O Si Si O Si O Si O O O O O O Si O O Si Si O Si O O O O O O O O O Si O Si Si Si Si O O O O O O O O Si Si O O O O Si Si O O Si O O O O Si O O Hf O Hf O O O O O O O Hf Hf O Hf O O O O O O O O O O O Hf O Hf O O O Hf Hf O Hf O Hf O O O O Hf O O O O O Hf Hf Hf O Hf O Hf O O O O O Hf Hf O Hf Hf Hf O Hf O Hf O O Li Li Li O O O O Th O Li O Li Th Li", "tags": "100110101110011100010110001110011100100000011001011110001000101100111110121121111111111222122111222222212111222122212121222111112221211222211122111111111111111", "positions_angstrom": [[5.738, 0.311, 12.624], [8.084, 5.656, 6.56], [2.458, 1.23, 7.756], [0.47, 1.458, 11.777], [4.186, 6.414, 9.965], [4.621, 7.228, 5.465], [2.574, 2.909, 9.786], [8.967, 0.831, 7.144], [3.427, 6.818, 12.621], [4.413, 6.299, 14.962], [2.883, 3.012, 11.35], [7.81, 8.662, 6.761], [7.625, 8.585, 8.394], [8.471, 6.651, 10.73], [3.106, 6.158, 11.198], [6.452, 9.07, 9.33], [8.011, 5.58, 8.188], [2.859, 3.557, 5.727], [8.404, 7.239, 6.233], [9.686, 9.474, 12.347], [5.014, 1.647, 7.202], [7.777, 1.639, 14.399], [9.509, 10.182, 14.966], [6.356, 9.006, 6.129], [0.539, 3.223, 7.924], [4.599, 8.04, 7.928], [4.792, 1.497, 13.297], [9.368, 4.342, 10.124], [7.735, 3.965, 12.256], [5.016, 5.669, 5.879], [3.93, 6.607, 8.354], [6.386, 8.8, 10.871], [1.216, 7.367, 9.178], [3.139, 4.586, 11.547], [9.648, 1.973, 6.195], [4.716, 5.544, 7.457], [0.96, 0.822, 10.356], [10.43, 6.488, 8.912], [6.643, 5.344, 5.795], [5.637, 10.237, 8.718], [2.336, 6.854, 8.112], [2.965, 3.714, 7.338], [6.07, 1.26, 8.35], [5.415, 2.87, 13.923], [2.986, 6.463, 14.185], [10.417, 3.417, 6.406], [4.815, 8.59, 6.399], [8.194, 0.51, 15.444], [9.85, 0.458, 8.438], [9.656, 9.445, 10.7], [8.127, 9.842, 12.628], [1.586, 2.542, 12.187], [1.731, 6.881, 10.671], [3.967, 4.629, 5.132], [7.546, 1.38, 7.702], [0.984, 8.976, 9.004], [6.586, 9.464, 12.463], [3.644, 0.997, 6.614], [3.87, 9.921, 6.184], [9.304, 4.615, 6.175], [4.037, 2.061, 11.952], [1.226, 3.705, 5.423], [9.02, 5.819, 9.488], [9.298, 3.875, 11.68], [8.76, 9.914, 6.356], [3.258, 1.998, 5.367], [0.104, 10.176, 9.601], [2.147, 7.73, 14.708], [6.007, 2.113, 9.652], [10.323, 4.643, 12.664], [0.269, 0.15, 12.704], [2.073, 2.758, 8.29], [1.389, 7.932, 19.13], [3.099, 9.172, 21.046], [10.151, 3.476, 18.488], [0.57, 7.021, 16.686], [1.347, 8.057, 21.332], [8.302, 7.865, 19.267], [1.03, 0.935, 18.093], [5.929, 2.151, 16.693], [5.509, 4.878, 18.189], [3.155, 2.678, 16.915], [6.319, 0.004, 18.238], [8.399, 7.308, 15.093], [2.801, 1.684, 18.577], [4.031, 5.812, 19.117], [3.596, 10.484, 17.654], [10.098, 0.144, 22.435], [8.346, 4.242, 22.861], [4.845, 4.242, 22.868], [3.078, 5.849, 17.463], [8.349, 1.436, 22.81], [1.349, 9.496, 22.858], [4.761, 2.486, 19.238], [9.527, 5.32, 18.237], [6.601, 5.151, 15.254], [10.097, 9.172, 21.045], [8.346, 9.494, 22.861], [4.847, 6.685, 22.811], [3.099, 5.392, 22.437], [10.094, 1.395, 20.85], [3.099, 0.141, 22.437], [1.344, 6.686, 22.804], [8.325, 2.786, 19.14], [1.343, 1.438, 22.807], [0.316, 0.97, 16.265], [10.142, 7.213, 18.506], [6.998, 9.932, 15.773], [6.597, 0.142, 22.437], [3.1, 3.922, 21.046], [8.346, 2.806, 21.335], [10.191, 8.158, 13.11], [6.593, 3.923, 21.047], [3.099, 1.395, 20.855], [4.848, 9.493, 22.864], [7.388, 3.567, 14.209], [6.592, 6.646, 20.855], [8.791, 1.145, 16.826], [6.595, 9.174, 21.045], [1.476, 3.2, 19.273], [10.097, 6.644, 20.85], [8.346, 8.057, 21.334], [6.596, 5.391, 22.439], [6.292, 7.299, 15.212], [4.597, 7.644, 19.076], [10.198, 8.223, 15.291], [1.318, 9.707, 15.932], [0.517, 3.866, 14.656], [1.35, 4.244, 22.86], [3.098, 6.645, 20.853], [4.851, 1.436, 22.813], [4.741, 8.74, 15.954], [8.348, 6.683, 22.805], [5.02, 0.211, 16.294], [6.556, 1.931, 18.609], [10.098, 3.92, 21.046], [4.847, 8.055, 21.336], [1.349, 2.806, 21.333], [10.098, 5.392, 22.434], [6.723, 7.309, 17.167], [7.522, 8.954, 17.788], [6.236, 8.129, 13.28], [4.846, 2.805, 21.337], [6.596, 1.397, 20.853], [0.278, 3.232, 16.663], [2.408, 9.746, 14.34], [6.927, 6.216, 18.902], [6.528, 2.965, 11.03], [2.24, 5.02, 14.481], [9.082, 4.228, 14.963], [4.047, 0.71, 14.515], [9.418, 8.784, 17.235], [4.521, 4.198, 16.229], [9.574, 2.258, 11.664], [7.037, 6.917, 11.766], [0.82, 1.973, 14.584], [8.468, 5.609, 16.09], [2.713, 8.237, 17.168], [10.074, 6.55, 12.111]]}, "structure_after_r2SCAN": {"cell_angstrom": [10.5, 10.5, 28.0], "elements": "O Si O Si O O O Si O O Si Si O O Si Si O Si O Si O O O O O O Si O O Si Si O Si O O O O O O O O O Si O Si Si Si Si O O O O O O O O Si Si O O O O Si Si O O Si O O O O Si O O Hf O Hf O O O O O O O Hf Hf O Hf O O O O O O O O O O O Hf O Hf O O O Hf Hf O Hf O Hf O O O O Hf O O O O O Hf Hf Hf O Hf O Hf O O O O O Hf Hf O Hf Hf Hf O Hf O Hf O O Li Li Li O O O O Th O Li O Li Th Li", "tags": "100110101110011100010110001110011100100000011001011110001000101100111110121121111111111222122111222222212111222122212121222111112221211222211122111111111111111", "positions_angstrom": [[5.678, 0.466, 12.644], [8.084, 5.656, 6.56], [2.458, 1.23, 7.756], [0.434, 1.519, 11.778], [4.173, 6.434, 9.968], [4.621, 7.228, 5.465], [2.549, 2.983, 9.77], [8.967, 0.831, 7.144], [3.391, 6.923, 12.62], [4.232, 6.56, 15.027], [2.836, 3.093, 11.335], [7.81, 8.662, 6.761], [7.625, 8.585, 8.394], [8.429, 6.71, 10.695], [3.09, 6.227, 11.213], [6.489, 9.11, 9.356], [8.011, 5.58, 8.188], [2.859, 3.557, 5.727], [8.404, 7.239, 6.233], [9.607, 9.577, 12.332], [5.014, 1.647, 7.202], [7.647, 1.908, 14.376], [9.314, 10.398, 14.912], [6.356, 9.006, 6.129], [0.539, 3.223, 7.924], [4.599, 8.04, 7.928], [4.715, 1.669, 13.262], [9.345, 4.375, 10.112], [7.684, 4.063, 12.208], [5.016, 5.669, 5.879], [3.93, 6.607, 8.354], [6.394, 8.908, 10.897], [1.213, 7.372, 9.174], [3.09, 4.66, 11.563], [9.648, 1.973, 6.195], [4.716, 5.544, 7.457], [0.94, 0.854, 10.359], [10.43, 6.488, 8.912], [6.643, 5.344, 5.795], [5.637, 10.237, 8.718], [2.336, 6.854, 8.112], [2.965, 3.714, 7.338], [6.07, 1.26, 8.35], [5.299, 3.079, 13.823], [2.847, 6.682, 14.176], [10.417, 3.417, 6.406], [4.815, 8.59, 6.399], [8.015, 0.748, 15.398], [9.85, 0.458, 8.438], [9.628, 9.485, 10.688], [8.069, 10.041, 12.565], [1.555, 2.596, 12.162], [1.722, 6.929, 10.667], [3.967, 4.629, 5.132], [7.546, 1.38, 7.702], [0.984, 8.976, 9.004], [6.532, 9.631, 12.477], [3.644, 0.997, 6.614], [3.87, 9.921, 6.184], [9.304, 4.615, 6.175], [4.004, 2.134, 11.867], [1.226, 3.705, 5.423], [9.007, 5.848, 9.488], [9.249, 3.923, 11.671], [8.76, 9.914, 6.356], [3.258, 1.998, 5.367], [0.11, 10.189, 9.606], [1.987, 7.955, 14.626], [6.013, 2.118, 9.645], [10.27, 4.72, 12.632], [0.245, 0.2, 12.697], [2.073, 2.758, 8.29], [1.138, 8.244, 19.093], [2.828, 9.514, 20.997], [9.897, 3.718, 18.452], [0.4, 7.273, 16.671], [1.076, 8.4, 21.282], [8.076, 8.193, 19.228], [0.785, 1.193, 18.067], [5.7, 2.458, 16.655], [5.323, 5.188, 18.173], [2.89, 2.918, 16.841], [6.096, 0.321, 18.192], [8.224, 7.528, 15.12], [2.546, 1.96, 18.536], [3.83, 6.076, 19.134], [3.376, 10.76, 17.644], [9.826, 0.487, 22.385], [8.075, 4.584, 22.811], [4.574, 4.584, 22.819], [2.87, 6.066, 17.503], [8.078, 1.778, 22.76], [1.078, 9.838, 22.809], [4.476, 2.824, 19.176], [9.335, 5.58, 18.196], [6.417, 5.377, 15.246], [9.825, 9.514, 20.996], [8.074, 9.836, 22.811], [4.575, 7.027, 22.762], [2.827, 5.734, 22.387], [9.823, 1.737, 20.801], [2.828, 0.483, 22.388], [1.073, 7.028, 22.754], [8.046, 3.1, 19.09], [1.072, 1.78, 22.758], [0.123, 1.187, 16.224], [9.914, 7.491, 18.48], [6.792, 10.207, 15.722], [6.326, 0.485, 22.388], [2.828, 4.264, 20.996], [8.074, 3.149, 21.285], [10.006, 8.244, 13.111], [6.322, 4.265, 20.998], [2.828, 1.737, 20.805], [4.576, 9.835, 22.815], [7.24, 3.825, 14.178], [6.32, 6.988, 20.806], [8.601, 1.346, 16.803], [6.323, 9.516, 20.995], [1.224, 3.483, 19.223], [9.825, 6.986, 20.801], [8.074, 8.4, 21.285], [6.324, 5.733, 22.389], [6.125, 7.528, 15.235], [4.298, 7.934, 19.008], [10.024, 8.448, 15.281], [1.146, 9.942, 15.888], [0.373, 4.087, 14.681], [1.078, 4.586, 22.811], [2.827, 6.988, 20.804], [4.579, 1.778, 22.764], [4.518, 9.024, 15.933], [8.077, 7.025, 22.755], [4.811, 0.476, 16.297], [6.286, 2.25, 18.598], [9.827, 4.262, 20.996], [4.576, 8.397, 21.286], [1.077, 3.148, 21.284], [9.827, 5.734, 22.384], [6.518, 7.665, 17.17], [7.359, 9.304, 17.748], [6.162, 8.31, 13.294], [4.575, 3.147, 21.288], [6.324, 1.739, 20.804], [0.036, 3.454, 16.63], [2.253, 9.938, 14.302], [6.686, 6.566, 18.834], [6.494, 3.027, 11.018], [2.105, 5.24, 14.472], [8.936, 4.518, 14.882], [3.909, 0.936, 14.465], [9.247, 9.051, 17.195], [4.323, 4.443, 16.25], [9.538, 2.31, 11.644], [7.049, 7.062, 11.813], [0.588, 2.198, 14.519], [8.315, 5.824, 16.083], [2.525, 8.496, 17.17], [9.964, 6.62, 12.142]]}, "run_times": ["melt and quench of 2 cells with the learned potential PET-MAD, 64 runs (159 atoms): 2,558 to 6,768 s each on 4 vCPUs (AMD EPYC, Intel Xeon).", "r²SCAN relaxation, 128 runs (159 atoms): 116 to 1,027 s each on 16 vCPUs (AMD EPYC, Intel Xeon).", "HSE06 single point, 4 runs (159 atoms): 545 to 753 s each on 16 vCPUs (Intel Xeon)."]}